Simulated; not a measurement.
{"formula": "Sr3RhTi2O9", "space_group": "P-3m1", "property": "orbital make-up of the electronic states", "method": {"name": "r²SCAN, with Löwdin's projections of the states", "program": "our DFT code", "known_error": "In our tests on 61 crystals, our DFT code and VASP agreed within 0.05 eV on a centre and 1 point on a share nine times in ten, but another choice of orbitals often changes a share by 10 to 60% of itself, and typically moves a centre by 0.1 eV, or by 0.3 for an early metal's d and 0.7 for a metal's p."}, "notes": ["Our DFT code projects the states on free atoms' orbitals, made orthogonal by Löwdin's method, and our own script averages over energy, so counts and shares are approximate.", "A shell's centre is the mean energy of the middle 80% of its filled states, over all its element's atoms, and its marks are the means around their 10% and 90% points. Its count includes its share of the bonds, so a formally empty shell has one too.", "What a shell has below the lowest energy that is counted, as in the 2s bands of N, O and F, is left out, so its count can be short.", "Energies are from the Fermi level, and states are counted down to −12 eV. A shell may have gaps between its marks, so its centre is a mean and needn't be a level. Weight in a distant band can pull a mark far out, and the centre too.", "Densities of states are of both spins, and are converged to about 5%, except beside narrow peaks and in dips. Those at the Fermi level are averaged over about 0.1 eV, so beside a steep edge they take in its tail.", "The rest of the states lies in shells that aren't named, such as most elements' outer s, or in no orbital, as between the atoms. Most metals' empty p shells aren't projected on, so their neighbours' counts and shares take in part of that weight.", "The empty d shell of Sr is projected on for the shares, and not for the counts.", "The d shell of Sr is wide enough to take in part of the neighbours' states, so its weight at the Fermi level can be too high.", "The remaining notes are on the crystal's structure and ground state.", "Without a U, r²SCAN can turn an insulating oxide or halide with moments into a metal.", "r²SCAN can give a metal moments that are too large, or that the real one lacks, and can choose the wrong order."], "caution": "The crystal's structure or ground state is in some doubt; see the notes after the results.", "values": {"filled_shells": {"Rh 4d": {"electrons_per_atom": 6.9, "centre_eV": -3.77, "lower_mark_eV": -6.3, "upper_mark_eV": -0.4}, "Ti 3d": {"electrons_per_atom": 2.0, "centre_eV": -4.2, "lower_mark_eV": -5.8, "upper_mark_eV": -2.1}, "O 2p": {"electrons_per_atom": 5.0, "centre_eV": -3.3, "lower_mark_eV": -5.6, "upper_mark_eV": -1.3}}, "states_at_the_fermi_level_per_eV_per_atom": 0.27, "mean_states_per_eV_per_atom_in_ranges_from_the_fermi_level": {"−1.5 to 0 eV": 0.35, "−0.3 to 0 eV": 0.19, "0 to 0.3 eV": 0.22, "0 to 1.5 eV": 0.044}, "shares_at_the_fermi_level_percent": {"Rh 4d": 50, "O 2p": 44, "Sr 4d": 3, "Ti 3d": 2, "the rest": 2}, "states_at_the_fermi_level_per_eV_per_atom_of_its_element": {"Sr 4d": 0.035, "Rh 4d": 2.04, "Ti 3d": 0.037, "O 2p": 0.2}}, "structure": {"cell": {"a": 5.525, "c": 6.774}, "sites": [["Sr", "1a", 0, 0, 0], ["Sr", "2d", "1/3", "2/3", 0.3341], ["Rh", "1b", 0, 0, 0.5], ["Ti", "2d", "1/3", "2/3", 0.8336], ["O", "3e", 0.5, 0, 0], ["O", "6i", 0.1678, 0.8322, 0.6684]], "relaxed_in": "r²SCAN", "starting_structure": "a calculated one from the Alexandria database"}, "ground_state": {"method": "r²SCAN", "program": "our DFT code", "energy_above_hull_meV_per_atom": 0, "magnetic_order": "ferromagnetic"}, "notes_on_the_results": {"notes": ["Within 1.5 eV of the Fermi level the density of states, per eV and atom and averaged over about 0.1 eV, is highest (0.52) at −0.45 eV. It stays above half of that from −0.78 to −0.28 eV. Within 1.5 eV of the Fermi level it is lowest (0.000) at +1.10 eV.", "The remaining notes are on the crystal's structure and ground state.", "The Rh ions lie on a symmetry axis and, by a rough count from the net moment, may have their d level partly filled. Uniform strains that split it led to no clearly lower state, but no run started from a Jahn–Teller distortion that alternates from ion to ion. So r²SCAN could have missed a gap that needs such a distortion, or an order of the orbitals or charges.", "The ground state's Fermi level lies about 0.2 eV below a gap of about 1.8 eV, with 1 hole between them for every 15 atoms.", "The ground state leaves out spin–orbit coupling, which is strong on Rh, and can change or remove the moments, and with them the order and any gap."]}, "run_times": {"this_property": ["Our DFT code, r²SCAN single point with density of states, 2 runs (15 atoms, 384 k-points, 1,960-point k-mesh for the density of states, spin-polarised): 46 to 54 s each on 16 vCPUs (AMD EPYC).", "Of these, the runs added for the analysis of the shells (methods run: r²SCAN) used 14 vCPU-minutes.", "Of these, the runs added for the analysis of the Fermi level (methods run: r²SCAN) used 12 vCPU-minutes.", "A calculation may also rest on runs that weren't added for it."]}}